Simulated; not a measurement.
{"formula": "CaLaCrTiO6", "space_group": "Pc", "property": "lattice thermal conductivity", "of": {"temperature_K": 300}, "method": {"name": "the phonons' Boltzmann equation with three-phonon, four-phonon and isotope scattering but none by spins, and wave-like tunnelling between branches, on forces from r²SCAN+U", "program": "The DFT code, phono3py 4.13 and FourPhonon 1.3, with our own scripts for the force constants", "known_error": "In our test of r²SCAN near 300 K on 44 crystals that are bonded in three dimensions, it lay typically 13% above single crystals' measured values and 50% above polycrystals', and one in ten was off by a factor of 2. None of those was a metal or a magnet, or held hydrogen."}, "notes": ["The crystal is taken as perfectly ordered, and any mixing of its elements on one kind of site, as in a solid solution, would usually lower the conductivity, and greatly if their masses differ widely.", "The conductivity is a mean over directions, for the perfect lattice as it is at 0 K, whether or not that survives to this temperature.", "The force constants were fitted to the forces in 142 randomly displaced supercells, with Born charges found by perturbation theory with PBEsol+U, on the crystal as relaxed in that, with a U of 2.8 eV on Cr.", "The forces are those of the antiferromagnetic state that was calculated, at 0 K. Heat that the spins carry is left out, and so is their scattering of phonons. That scattering would lower the lattice's part, above all where the spins are disordered. In our test at 300 K, MnF₂, MnO and MnTe, and NiO and Fe₂O₃ with a U, came out at 0.7 to 1.4 times their measured conductivities, but Cr₂O₃ at 3.4 times.", "The strongest bonds set the cubic forces' share, which says little of a loosely held atom.", "The carriers' medians are weighted by the heat that each mode carries, and that of the free path needn't be the product of the other two. These medians follow whichever modes still carry the heat, so more scattering can raise them.", "Branches are counted from the lowest at each wavevector.", "The phonons' mesh has 405 wavevectors, and a listed mode's share of the heat is that of all its equivalent wavevectors together. The modes nearest Γ also stand for the longer waves that the mesh misses, so their shares, and those of the lowest frequencies, depend on the mesh.", "Tunnelling between branches is in the conductivity, and is left out of the shares of the heat and of the medians.", "The heat capacity and the diffusivity too are the vibrations' alone.", "Wavevectors q are in the reciprocal axes of the conventional cell.", "The remaining notes are on the crystal's structure and ground state.", "In our tests on oxides, the gap in r²SCAN with a U missed measured ones by 0.5 eV on average, and was about as often too wide as too narrow.", "r²SCAN+U can choose the wrong magnetic order, or give one to a crystal that really has none."], "structure": {"cell": {"a": 5.449, "b": 5.483, "c": 9.446, "beta": 125.23}, "sites": [["Ca", "2a", 0, 0.2113, 0], ["La", "2a", 0.4877, 0.2764, 0.5009], ["Cr", "2a", 0.7414, 0.2509, 0.2499], ["Ti", "2a", 0.2432, 0.25, 0.7515], ["O", "2a", 0.0602, 0.0304, 0.2857], ["O", "2a", 0.4128, 0.4658, 0.2102], ["O", "2a", 0.4869, 0.0322, 0.7157], ["O", "2a", 0.5663, 0.2625, 0.9985], ["O", "2a", 0.9279, 0.2328, 0.502], ["O", "2a", 0.9963, 0.4611, 0.7896]], "relaxed_in": "r²SCAN+U (U = 1 eV on Cr and 1.4 eV on Ti)", "starting_structure": "a calculated one from the Materials Project"}, "values": {"conductivity_W_per_m_K": 4.9, "conductivity_by_axis_W_per_m_K": {"a": 5.0, "b": 4.9, "c": 5.0}, "principal_conductivities_W_per_m_K": [4.8, 4.9, 5.1], "isotopically_pure_conductivity_W_per_m_K": 4.9, "conductivity_in_100_nm_grains_W_per_m_K": 3.1, "frequency_below_which_heat_is_carried_in_100_nm_grains_cm-1": {"50%": 77, "90%": 353}, "percent_of_heat_by_the_lowest_three_branches_in_100_nm_grains": 61, "lattice_thermal_diffusivity_mm2_per_s": 1.8, "isochoric_heat_capacity_MJ_per_m3_K": 2.81, "heat_carriers": {"median_free_path_nm": 71, "median_speed_km_per_s": 3.8, "median_lifetime_ps": 13, "percent_of_heat_capacity_that_carries_half_the_heat": 0.25}, "frequency_below_which_heat_is_carried_cm-1": {"50%": 63, "90%": 277}, "percent_of_heat_by_frequency_cm-1": {"0 to 50": 37, "50 to 100": 40, "100 to 150": 3, "150 to 200": 2, "200 to 250": 5, "250 to 300": 4, "300 to 350": 2, "350 to 400": 2, "over 400": 4}, "percent_of_heat_by_branch": {"1": 26, "2": 26, "3": 24, "4": 1, "5": 2, "6": 1, "7 to 60": 19}, "modes_that_carry_the_most_heat": [{"branch": 3, "at": "q = (1/9, 0, −1/5)", "equivalent_wavevectors": 2, "frequency_cm-1": 60, "speed_km_per_s": 7.2, "lifetime_ps": 26, "percent_of_heat": 5.1}, {"branch": 3, "at": "q = (1/9, 0, 0)", "equivalent_wavevectors": 2, "frequency_cm-1": 64, "speed_km_per_s": 7.1, "lifetime_ps": 21, "percent_of_heat": 4.2}, {"branch": 3, "at": "q = (0, 1/9, 0)", "equivalent_wavevectors": 2, "frequency_cm-1": 50, "speed_km_per_s": 6.8, "lifetime_ps": 27, "percent_of_heat": 4.2}, {"branch": 2, "at": "q = (0, 1/9, 0)", "equivalent_wavevectors": 2, "frequency_cm-1": 30, "speed_km_per_s": 4.3, "lifetime_ps": 56, "percent_of_heat": 3.5}, {"branch": 1, "at": "q = (0, 0, 1/5)", "equivalent_wavevectors": 2, "frequency_cm-1": 37, "speed_km_per_s": 4.1, "lifetime_ps": 46, "percent_of_heat": 3.1}, {"branch": 3, "at": "q = (1/9, 1/9, −1/5)", "equivalent_wavevectors": 4, "frequency_cm-1": 77, "speed_km_per_s": 6.3, "lifetime_ps": 12, "percent_of_heat": 3.1}, {"branch": 1, "at": "q = (0, 1/9, 0)", "equivalent_wavevectors": 2, "frequency_cm-1": 29, "speed_km_per_s": 4.2, "lifetime_ps": 50, "percent_of_heat": 2.9}, {"branch": 3, "at": "q = (0, 0, 1/5)", "equivalent_wavevectors": 2, "frequency_cm-1": 66, "speed_km_per_s": 6.9, "lifetime_ps": 15, "percent_of_heat": 2.9}], "heat_capacity_weighted_anharmonic_linewidth_percent_of_frequency": 2.2, "cubic_forces_at_classical_thermal_displacements_percent_of_harmonic": 13, "four_phonon_percent_of_heat_carrying_phonons_scattering": 6, "tunnelling_percent_of_conductivity": 13}, "ground_state": {"method": "r²SCAN+U", "program": "dft", "energy_above_hull_meV_per_atom": 2, "magnetic_order": "antiferromagnetic"}, "notes_on_the_results": {"notes": ["The direction of the lowest principal value lies 19° from the normal to a and b.", "The conductivity would be 6% higher without four-phonon scattering, and unchanged in the relaxation-time approximation.", "Our own correction for the longest sound waves, which phono3py's mesh samples poorly, gives 19% of the conductivity.", "The grains' walls are taken to scatter every phonon. The conductivity in grains includes 0.64 W/(m K) of tunnelling, which was calculated again with the walls' scattering added to the modes' widths.", "Tunnelling isn't calculated again for the mean values without four-phonon scattering and with one isotope of each element, but is held at 0.63 W/(m K).", "By the fitted force constants, the lowest optical mode at Γ is 94 cm⁻¹, moving the atoms mostly along b, with 87% of its kinetic energy on La; and the lowest mode of the waves that double the cell, at q = (0, 0, 1/2), is 78 cm⁻¹, moving the atoms mostly along b, with 59% of its kinetic energy on La and 18% on O. A mode can be low because its atoms are heavy, so these shares needn't show which atom is held most loosely.", "A separate calculation of its harmonic spectrum, by frozen waves, found no imaginary mode at its own wavevectors."]}, "run_times": {"this_property": ["Drawing of randomly displaced supercells: 4 s on 4 vCPUs (Intel Xeon).", "r²SCAN+U single point, 45 runs (spin-polarised): from 8 s (60 atoms, 4 k-points) to 80 s (100 atoms, 4 k-points) on 16 vCPUs, summing to 19 min.", "r²SCAN+U single point, 89 runs (spin-polarised): from 33 s (60 atoms, 6 k-points) to 4.8 min (100 atoms, 6 k-points) on 4 vCPUs, summing to 2.5 h.", "r²SCAN+U single point, 12 runs (spin-polarised): from 4 s (100 atoms, 4 k-points) to 5 s (100 atoms, 6 k-points) on one H100 GPU, summing to 49 s.", "PBEsol+U single point, 2 runs (20 atoms, spin-polarised): 41 s (36 k-points) and 82 s (200 k-points) on 4 vCPUs.", "PBEsol+U relaxation (20 atoms, 36 k-points, spin-polarised, 6 steps): 37 s on 4 vCPUs (AMD EPYC 9R45).", "PBEsol+U single point with band energies, 2 runs (20 atoms, 200 k-points, spin-polarised): 3.1 min (bands at 51 k-points) and 4.4 min (bands at 153 k-points) on 4 vCPUs (Intel Xeon 6975P-C).", "PBEsol+U single point with band energies (20 atoms, 200 k-points, bands at 15 k-points, spin-polarised): 38 s on 16 vCPUs (AMD EPYC).", "PBEsol+U DFPT permittivity and Born charges with their ground state (20 atoms, 72 k-points, further k-points of its own for the field's response, spin-polarised): 2.3 min on 16 vCPUs (Intel Xeon Platinum 8488C).", "phono3py and FourPhonon, phonon Boltzmann transport with three-phonon scattering and randomly sampled four-phonon processes, after a fit of force constants to given forces (20 atoms, 405 three-phonon q-points): 12 min on 16 vCPUs (Intel Xeon).", "Together these used 20 vCPU-hours and 49 s of an H100."]}}